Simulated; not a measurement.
{"formula": "Eu3AuO6", "space_group": "P-1", "property": "electric field gradients and quadrupole couplings", "method": {"name": "r²SCAN", "program": "dft", "known_error": "These runs use the DFT code's usual PAW data, as the ground state did."}, "notes": ["The gradients are for atoms at rest. Vzz is the tensor's principal value of largest size. A coupling is the size of eQVzz/h, for the isotope's tabulated quadrupole moment Q (Stone, IAEA, INDC(NDS)-0833, 2021). A site's number counts its element's sites in the structure's order.", "Spin–orbit coupling is left out, which can move the gradients at and beside Eu and Au. In our tests it moved some heavy elements' by next to nothing, and Bi's in Bi₂Se₃ by over half.", "The gradients are those of the magnetic state, whose order, uneven filling of the orbitals or slight distortion can give a site a gradient or an asymmetry that the structure's symmetry forbids. Where it makes a site's atoms differ, the largest is given. An NQR line leaves out the hyperfine field of that order, which would split it.", "The remaining notes are on the crystal's structure and ground state.", "r²SCAN puts Eu's filled 4f levels too high, which narrows the gap of a compound of divalent Eu or closes it, and its volume can be 5% too small. It also binds trivalent Eu too weakly, by about 0.6 eV for each Eu atom beyond its usual error, in our test against measurement.", "Beside the open 4f shell of trivalent Ce, Eu or Yb, the gap in r²SCAN usually opens at the 4f levels, and was 4 to 8 times too narrow in our tests on five oxides.", "r²SCAN can choose the wrong magnetic order, or give one to a crystal that really has none."], "caution": "Some of these results are doubtful; see the notes after them.", "structure": {"cell": {"a": 3.732, "b": 5.598, "c": 7.016, "alpha": 91.1, "beta": 103.29, "gamma": 90.82}, "sites": [["Eu", "1a", 0, 0, 0], ["Eu", "2i", 0.3867, 0.4741, 0.7313], ["Au", "1b", 0, 0, 0.5], ["O", "2i", 0.1269, 0.7884, 0.2943], ["O", "2i", 0.16, 0.2976, 0.3833], ["O", "2i", 0.4859, 0.7456, 0.9801]], "relaxed_in": "r²SCAN", "starting_structure": "a measured one from the Crystallography Open Database"}, "values": {"sites": {"Eu1": {"Vzz_1e21_V_per_m2": null}, "Eu2": {"Vzz_1e21_V_per_m2": null}, "Au": {"Vzz_1e21_V_per_m2": 15.7, "asymmetry": 0.31, "Vzz_axis": "at 84° to its shortest bond (to O)", "isotope": "197Au", "quadrupole_coupling_size_MHz": 208, "highest_NQR_line_MHz": 106}, "O1": {"Vzz_1e21_V_per_m2": 12.5, "asymmetry": 0.1, "isotope": "17O", "quadrupole_coupling_size_MHz": 7.77, "highest_NQR_line_MHz": 2.32}, "O2": {"Vzz_1e21_V_per_m2": 12.4, "asymmetry": 0.35, "isotope": "17O", "quadrupole_coupling_size_MHz": 7.66, "highest_NQR_line_MHz": 2.25}, "O3": {"Vzz_1e21_V_per_m2": -0.63, "asymmetry": 0.36, "isotope": "17O", "quadrupole_coupling_size_MHz": 0.391, "highest_NQR_line_MHz": 0.114}}}, "ground_state": {"method": "r²SCAN", "program": "dft", "energy_above_hull_meV_per_atom": 0, "magnetic_order": "ferromagnetic"}, "notes_on_the_results": {"notes": ["In 10²¹ V/m², Vzz comes out as +22.5 (asymmetry 0.16) at Eu1 and +5.09 (asymmetry 0.64) at Eu2. That isn't given as a value, since the f shell isn't half full, and this calculation can't be relied on for which of its orbitals are filled.", "By Löwdin's projections in the DFT code, Au's d orbitals hold 9.00 electrons, and dxy + dx²−y² − (dxz + dyz)/2 − dz² is −0.65, with z along the axis of Vzz. These counts move charge from anions to cations, so they compare only between sites with like neighbours, and to about 0.03 electron. A positive imbalance makes Vzz more positive, but uneven p orbitals, which aren't counted, often outweigh it.", "The gradient at Au is less sure than the known error says. Those of linear gold(I) were 11 to 38% too small, and those of square-planar gold(III) up to 1.9 mm/s off, most of all where the measured one is near zero.", "The remaining notes are on the crystal's structure and ground state.", "Its Eu has a moment of about 6 μB, which marks it as trivalent, or nearly so. The real trivalent ion has no moment in its ground state, since its orbital moment, which is left out here, cancels its spin. r²SCAN also puts its one empty majority-spin 4f level at or just above the Fermi level, which closes any real gap or makes it far too narrow."]}, "run_times": {"this_property": ["r²SCAN single point with electric field gradients (10 atoms, 320 k-points, spin-polarised): 94 s on 4 vCPUs (Intel Xeon).", "r²SCAN single point (10 atoms, 320 k-points, spin-polarised): 75 s on 16 vCPUs (AMD EPYC).", "Together these used 26 vCPU-minutes."]}}